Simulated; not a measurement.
{"material": "amorphous P₀.₈Al₀.₂O₁.₆₇N₀.₄₂ on GaN", "family": "amorphous insulators on GaN and silicon carbide", "design": {"channel": "GaN", "host": "P", "guest": "Al", "share": 0.2, "nitrogen": 0.2}, "what": "one periodic stack of amorphous P₀.₈Al₀.₂O₁.₆₇N₀.₄₂ and GaN(0001), with two interfaces", "formula": "Al8Ga120H18N138O74P32", "method": "Quenched from the melt with the learned potential PET-MAD, and partly relaxed in r²SCAN with the channel's inner planes held. The barriers use this stack's line-up, HSE06 edges for the channel, and dielectric-dependent PBE0 edges for the vibrating glass. The channel is two mirrored halves, whose backs are capped with hydrogen and face each other across a gap.", "check_against_measurements": {"summary": "Barriers for holes were compared with 18 photoemission values from three groups, mostly of simple oxides on GaN. A change of insulator within one group's values was 0.63 eV off, against 1.03 eV for predicting no change, but among the metal oxides alone it was hardly better than predicting no change. Barriers for electrons failed the same check (1.6 eV off, no better than no change), and oxynitrides, the interface's own dipole and the other properties are unchecked.", "properties": {"barrier for holes": {"bar": "missed, with an error in a change of 0.63 eV, where 0.5 was allowed and predicting no change gives 1.03", "least_change_taken_as_resolved": "0.65 eV"}}, "failed": {"barrier for electrons": "an error in a change of 1.63 eV, against a bar of 0.50 and 1.60 for predicting no change"}}, "known_limit": "Against 12 measured cases on GaN and SiC, ten of this method's conduction edges were within about 0.8 eV, as often high as low. MgO's was about 3 eV too low, and that of an oxide of Al and Ti 1.5 eV too high. So a change in the barrier for electrons between insulators was no better than predicting none.", "caveats": ["By our own rule, a cell is partly crystallised if its cations' strongest Bragg peak is over half a perfect crystal's. Glassy ones have 0.15 to 0.4 of it, and some lie between.", "The hybrid's gaps of these glasses can miss those of real films by about 2 eV either way. Silica's is 9.9 eV against a measured 8.9 (Afanas'ev and Stesmans, 2000), and MgO's barriers on GaN are 2.3 eV for holes and 0.1 for electrons, against a measured 1.2 and 2.8 (Supardan and colleagues, 2019)."], "quench_ps": 13.8, "partly_crystallised": false, "strongest_bragg_peak_of_the_cations": 0.195, "barriers_ev": {"electrons": 3.556, "holes": 1.823}, "r2scan_gap_at_one_k_point_ev": 1.207, "largest_force_left_ev_angstrom": 2.578, "structure_from_learned_potential": {"lattice_angstrom": [[9.567, 5.524, 0.0], [-9.567, 5.524, 0.0], [0.0, 0.0, 49.516]], "sites_fractional": [["Ga", 0.0074, 0.5037, 0.5632], ["Ga", 0.1724, 0.8361, 0.5676], ["Ga", 0.0056, 0.0018, 0.5662], ["Ga", 0.1669, 0.3363, 0.5659], ["Ga", 0.3364, 0.6683, 0.565], ["Ga", 0.339, 0.1682, 0.561], ["Ga", 0.501, 0.5079, 0.5683], ["Ga", 0.6746, 0.8522, 0.5664], ["Ga", 0.5155, 0.004, 0.5726], ["Ga", 0.6767, 0.3422, 0.5687], ["Ga", 0.8436, 0.6755, 0.5644], ["Ga", 0.8334, 0.1611, 0.5708], ["N", 0.1724, 0.6724, 0.5527], ["N", 0.3402, 0.0018, 0.5543], ["N", 0.1736, 0.1716, 0.5536], ["N", 0.3375, 0.5026, 0.552], ["N", 0.4994, 0.8371, 0.5535], ["N", 0.5064, 0.3407, 0.5557], ["N", 0.6715, 0.6752, 0.556], ["N", 0.8455, 0.0055, 0.5517], ["N", 0.6689, 0.1732, 0.5558], ["N", 0.8371, 0.5033, 0.5532], ["N", 0.0096, 0.8352, 0.5522], ["N", 0.9998, 0.3331, 0.5529], ["Ga", 0.1678, 0.668, 0.5138], ["Ga", 0.3346, 0.998, 0.5146], ["Ga", 0.1659, 0.1671, 0.5138], ["Ga", 0.3337, 0.5003, 0.5138], ["Ga", 0.4998, 0.8348, 0.5146], ["Ga", 0.5026, 0.3359, 0.5144], ["Ga", 0.6669, 0.6686, 0.5151], ["Ga", 0.8349, 0.0015, 0.5139], ["Ga", 0.6667, 0.1666, 0.516], ["Ga", 0.8333, 0.4994, 0.5139], ["Ga", 0.002, 0.834, 0.5137], ["Ga", 0.9988, 0.3314, 0.5143], ["N", 0.0, 0.5, 0.5013], ["N", 0.1667, 0.8333, 0.5013], ["N", 0.0, 0.0, 0.5013], ["N", 0.1667, 0.3333, 0.5013], ["N", 0.3333, 0.6667, 0.5013], ["N", 0.3333, 0.1667, 0.5013], ["N", 0.5, 0.5, 0.5013], ["N", 0.6667, 0.8333, 0.5013], ["N", 0.5, 0.0, 0.5013], ["N", 0.6667, 0.3333, 0.5013], ["N", 0.8333, 0.6667, 0.5013], ["N", 0.8333, 0.1667, 0.5013], ["Ga", 0.0, 0.5, 0.4617], ["Ga", 0.1667, 0.8333, 0.4617], ["Ga", 0.0, 0.0, 0.4617], ["Ga", 0.1667, 0.3333, 0.4617], ["Ga", 0.3333, 0.6667, 0.4617], ["Ga", 0.3333, 0.1667, 0.4617], ["Ga", 0.5, 0.5, 0.4617], ["Ga", 0.6667, 0.8333, 0.4617], ["Ga", 0.5, 0.0, 0.4617], ["Ga", 0.6667, 0.3333, 0.4617], ["Ga", 0.8333, 0.6667, 0.4617], ["Ga", 0.8333, 0.1667, 0.4617], ["N", 0.1667, 0.6667, 0.4488], ["N", 0.3333, 1.0, 0.4488], ["N", 0.1667, 0.1667, 0.4488], ["N", 0.3333, 0.5, 0.4488], ["N", 0.5, 0.8333, 0.4488], ["N", 0.5, 0.3333, 0.4488], ["N", 0.6667, 0.6667, 0.4488], ["N", 0.8333, 1.0, 0.4488], ["N", 0.6667, 0.1667, 0.4488], ["N", 0.8333, 0.5, 0.4488], ["N", 0.0, 0.8333, 0.4488], ["N", 1.0, 0.3333, 0.4488], ["Ga", 0.1667, 0.6667, 0.4093], ["Ga", 0.3333, 1.0, 0.4093], ["Ga", 0.1667, 0.1667, 0.4093], ["Ga", 0.3333, 0.5, 0.4093], ["Ga", 0.5, 0.8333, 0.4093], ["Ga", 0.5, 0.3333, 0.4093], ["Ga", 0.6667, 0.6667, 0.4093], ["Ga", 0.8333, 1.0, 0.4093], ["Ga", 0.6667, 0.1667, 0.4093], ["Ga", 0.8333, 0.5, 0.4093], ["Ga", 0.0, 0.8333, 0.4093], ["Ga", 1.0, 0.3333, 0.4093], ["N", 0.0, 0.5, 0.3964], ["N", 0.1667, 0.8333, 0.3964], ["N", 0.0, 0.0, 0.3964], ["N", 0.1667, 0.3333, 0.3964], ["N", 0.3333, 0.6667, 0.3964], ["N", 0.3333, 0.1667, 0.3964], ["N", 0.5, 0.5, 0.3964], ["N", 0.6667, 0.8333, 0.3964], ["N", 0.5, 0.0, 0.3964], ["N", 0.6667, 0.3333, 0.3964], ["N", 0.8333, 0.6667, 0.3964], ["N", 0.8333, 0.1667, 0.3964], ["Ga", 0.0, 0.5, 0.3568], ["Ga", 0.1667, 0.8333, 0.3568], ["Ga", 0.0, 0.0, 0.3568], ["Ga", 0.1667, 0.3333, 0.3568], ["Ga", 0.3333, 0.6667, 0.3568], ["Ga", 0.3333, 0.1667, 0.3568], ["Ga", 0.5, 0.5, 0.3568], ["Ga", 0.6667, 0.8333, 0.3568], ["Ga", 0.5, 0.0, 0.3568], ["Ga", 0.6667, 0.3333, 0.3568], ["Ga", 0.8333, 0.6667, 0.3568], ["Ga", 0.8333, 0.1667, 0.3568], ["N", 0.1667, 0.6667, 0.3439], ["N", 0.3333, 1.0, 0.3439], ["N", 0.1667, 0.1667, 0.3439], ["N", 0.3333, 0.5, 0.3439], ["N", 0.5, 0.8333, 0.3439], ["N", 0.5, 0.3333, 0.3439], ["N", 0.6667, 0.6667, 0.3439], ["N", 0.8333, 1.0, 0.3439], ["N", 0.6667, 0.1667, 0.3439], ["N", 0.8333, 0.5, 0.3439], ["N", 0.0, 0.8333, 0.3439], ["N", 1.0, 0.3333, 0.3439], ["H", 0.3333, 1.0, 0.3233], ["H", 0.1667, 0.1667, 0.3233], ["H", 0.3333, 0.5, 0.3233], ["H", 0.5, 0.8333, 0.3233], ["H", 0.6667, 0.6667, 0.3233], ["H", 0.6667, 0.1667, 0.3233], ["H", 0.8333, 0.5, 0.3233], ["H", 0.0, 0.8333, 0.3233], ["H", 1.0, 0.3333, 0.3233], ["Ga", 0.0012, 0.4989, 0.0004], ["Ga", 0.1684, 0.8343, 0.0016], ["Ga", 0.9967, 0.993, 0.9979], ["Ga", 0.1666, 0.3361, 0.9998], ["Ga", 0.338, 0.6807, 0.9983], ["Ga", 0.3282, 0.1619, 0.0007], ["Ga", 0.5058, 0.5104, 0.998], ["Ga", 0.6672, 0.8375, 0.0033], ["Ga", 0.4933, 0.0027, 0.0033], ["Ga", 0.6696, 0.3287, 0.9982], ["Ga", 0.837, 0.6661, 0.0015], ["Ga", 0.841, 0.1729, 0.9997], ["N", 0.1663, 0.6666, 0.0126], ["N", 0.3275, 0.9997, 0.0159], ["N", 0.1603, 0.166, 0.0127], ["N", 0.338, 0.5081, 0.0104], ["N", 0.5033, 0.8398, 0.0149], ["N", 0.501, 0.3367, 0.0093], ["N", 0.6701, 0.6694, 0.013], ["N", 0.8376, 0.0032, 0.0118], ["N", 0.671, 0.1662, 0.0131], ["N", 0.8314, 0.4961, 0.0123], ["N", 0.0002, 0.833, 0.0137], ["N", 0.0028, 0.3359, 0.0144], ["Ga", 0.1668, 0.6665, 0.0523], ["Ga", 0.3322, 0.9999, 0.054], ["Ga", 0.1649, 0.1663, 0.0521], ["Ga", 0.3339, 0.5014, 0.0514], ["Ga", 0.4998, 0.8338, 0.0535], ["Ga", 0.5004, 0.3339, 0.0514], ["Ga", 0.667, 0.6663, 0.0528], ["Ga", 0.8355, 0.0017, 0.0522], ["Ga", 0.6683, 0.1671, 0.0525], ["Ga", 0.8332, 0.4988, 0.0522], ["Ga", 0.0005, 0.8342, 0.0528], ["Ga", 0.0005, 0.3336, 0.0529], ["N", 0.0, 0.5, 0.0654], ["N", 0.1667, 0.8333, 0.0654], ["N", 0.0, 0.0, 0.0654], ["N", 0.1667, 0.3333, 0.0654], ["N", 0.3333, 0.6667, 0.0654], ["N", 0.3333, 0.1667, 0.0654], ["N", 0.5, 0.5, 0.0654], ["N", 0.6667, 0.8333, 0.0654], ["N", 0.5, 0.0, 0.0654], ["N", 0.6667, 0.3333, 0.0654], ["N", 0.8333, 0.6667, 0.0654], ["N", 0.8333, 0.1667, 0.0654], ["Ga", 0.0, 0.5, 0.1049], ["Ga", 0.1667, 0.8333, 0.1049], ["Ga", 0.0, 0.0, 0.1049], ["Ga", 0.1667, 0.3333, 0.1049], ["Ga", 0.3333, 0.6667, 0.1049], ["Ga", 0.3333, 0.1667, 0.1049], ["Ga", 0.5, 0.5, 0.1049], ["Ga", 0.6667, 0.8333, 0.1049], ["Ga", 0.5, 0.0, 0.1049], ["Ga", 0.6667, 0.3333, 0.1049], ["Ga", 0.8333, 0.6667, 0.1049], ["Ga", 0.8333, 0.1667, 0.1049], ["N", 0.1667, 0.6667, 0.1178], ["N", 0.3333, 1.0, 0.1178], ["N", 0.1667, 0.1667, 0.1178], ["N", 0.3333, 0.5, 0.1178], ["N", 0.5, 0.8333, 0.1178], ["N", 0.5, 0.3333, 0.1178], ["N", 0.6667, 0.6667, 0.1178], ["N", 0.8333, 1.0, 0.1178], ["N", 0.6667, 0.1667, 0.1178], ["N", 0.8333, 0.5, 0.1178], ["N", 0.0, 0.8333, 0.1178], ["N", 1.0, 0.3333, 0.1178], ["Ga", 0.1667, 0.6667, 0.1574], ["Ga", 0.3333, 1.0, 0.1574], ["Ga", 0.1667, 0.1667, 0.1574], ["Ga", 0.3333, 0.5, 0.1574], ["Ga", 0.5, 0.8333, 0.1574], ["Ga", 0.5, 0.3333, 0.1574], ["Ga", 0.6667, 0.6667, 0.1574], ["Ga", 0.8333, 1.0, 0.1574], ["Ga", 0.6667, 0.1667, 0.1574], ["Ga", 0.8333, 0.5, 0.1574], ["Ga", 0.0, 0.8333, 0.1574], ["Ga", 1.0, 0.3333, 0.1574], ["N", 0.0, 0.5, 0.1703], ["N", 0.1667, 0.8333, 0.1703], ["N", 0.0, 0.0, 0.1703], ["N", 0.1667, 0.3333, 0.1703], ["N", 0.3333, 0.6667, 0.1703], ["N", 0.3333, 0.1667, 0.1703], ["N", 0.5, 0.5, 0.1703], ["N", 0.6667, 0.8333, 0.1703], ["N", 0.5, 0.0, 0.1703], ["N", 0.6667, 0.3333, 0.1703], ["N", 0.8333, 0.6667, 0.1703], ["N", 0.8333, 0.1667, 0.1703], ["Ga", 0.0, 0.5, 0.2098], ["Ga", 0.1667, 0.8333, 0.2098], ["Ga", 0.0, 0.0, 0.2098], ["Ga", 0.1667, 0.3333, 0.2098], ["Ga", 0.3333, 0.6667, 0.2098], ["Ga", 0.3333, 0.1667, 0.2098], ["Ga", 0.5, 0.5, 0.2098], ["Ga", 0.6667, 0.8333, 0.2098], ["Ga", 0.5, 0.0, 0.2098], ["Ga", 0.6667, 0.3333, 0.2098], ["Ga", 0.8333, 0.6667, 0.2098], ["Ga", 0.8333, 0.1667, 0.2098], ["N", 0.1667, 0.6667, 0.2227], ["N", 0.3333, 1.0, 0.2227], ["N", 0.1667, 0.1667, 0.2227], ["N", 0.3333, 0.5, 0.2227], ["N", 0.5, 0.8333, 0.2227], ["N", 0.5, 0.3333, 0.2227], ["N", 0.6667, 0.6667, 0.2227], ["N", 0.8333, 1.0, 0.2227], ["N", 0.6667, 0.1667, 0.2227], ["N", 0.8333, 0.5, 0.2227], ["N", 0.0, 0.8333, 0.2227], ["N", 1.0, 0.3333, 0.2227], ["H", 0.3333, 1.0, 0.2433], ["H", 0.1667, 0.1667, 0.2433], ["H", 0.3333, 0.5, 0.2433], ["H", 0.5, 0.8333, 0.2433], ["H", 0.6667, 0.6667, 0.2433], ["H", 0.6667, 0.1667, 0.2433], ["H", 0.8333, 0.5, 0.2433], ["H", 0.0, 0.8333, 0.2433], ["H", 1.0, 0.3333, 0.2433], ["O", 0.6881, 0.014, 0.7392], ["Al", 0.3388, 0.1848, 0.916], ["O", 0.2079, 0.8209, 0.6046], ["O", 0.826, 0.9322, 0.7673], ["O", 0.0005, 0.4701, 0.9636], ["O", 0.9504, 0.7608, 0.7684], ["O", 0.2795, 0.4933, 0.6966], ["P", 0.565, 0.159, 0.9484], ["O", 0.3506, 0.6516, 0.602], ["O", 0.2052, 0.0145, 0.9233], ["O", 0.9878, 0.1836, 0.5958], ["O", 0.1606, 0.8409, 0.8788], ["O", 0.059, 0.391, 0.861], ["N", 0.6729, 0.246, 0.7332], ["O", 0.4726, 0.4512, 0.6799], ["N", 0.6831, 0.9857, 0.5932], ["P", 0.0559, 0.2034, 0.7105], ["P", 0.4418, 0.1228, 0.8265], ["O", 0.5283, 0.747, 0.9249], ["Al", 0.506, 0.9443, 0.6688], ["O", 0.245, 0.0185, 0.6347], ["P", 0.704, 0.962, 0.6242], ["P", 0.643, 0.7822, 0.7004], ["O", 0.05, 0.5179, 0.6002], ["O", 0.3102, 0.3261, 0.9171], ["N", 0.9516, 0.1367, 0.7336], ["O", 0.8221, 0.2938, 0.6034], ["Al", 0.0757, 0.991, 0.6318], ["O", 0.872, 0.5694, 0.8228], ["P", 0.0114, 0.3452, 0.952], ["N", 0.4903, 0.3551, 0.7768], ["O", 0.4433, 0.0357, 0.6059], ["O", 0.4791, 0.0281, 0.7408], ["O", 0.8136, 0.2031, 0.8499], ["P", 0.9269, 0.7189, 0.8369], ["P", 0.7722, 0.7673, 0.6486], ["O", 0.8844, 0.661, 0.601], ["O", 0.6678, 0.1262, 0.7819], ["P", 0.9536, 0.2937, 0.8395], ["O", 0.5444, 0.0811, 0.6909], ["O", 0.855, 0.0728, 0.6368], ["N", 0.5297, 0.6497, 0.7149], ["P", 0.4214, 0.5003, 0.7026], ["O", 0.3172, 0.3693, 0.8664], ["O", 0.0496, 0.0247, 0.8008], ["O", 0.149, 0.356, 0.9628], ["P", 0.9025, 0.7728, 0.9422], ["N", 0.8897, 0.497, 0.6383], ["O", 0.0414, 0.6072, 0.7845], ["P", 0.8162, 0.9866, 0.7395], ["O", 0.351, 0.8796, 0.6484], ["O", 0.2495, 0.1308, 0.9659], ["O", 0.2692, 0.5136, 0.8985], ["N", 0.3956, 0.4016, 0.7309], ["P", 0.3134, 0.2264, 0.7266], ["O", 0.2458, 0.7186, 0.8469], ["Al", 0.5121, 0.8677, 0.9463], ["O", 0.6171, 0.0024, 0.6413], ["O", 0.5463, 0.5751, 0.9598], ["P", 0.3145, 0.938, 0.6234], ["O", 0.1661, 0.7775, 0.7453], ["P", 0.9469, 0.4037, 0.6189], ["P", 0.311, 0.2322, 0.858], ["P", 0.2242, 0.8383, 0.849], ["O", 0.103, 0.162, 0.6399], ["O", 0.8888, 0.2041, 0.9628], ["O", 0.0108, 0.3523, 0.9214], ["P", 0.9754, 0.5859, 0.6662], ["O", 0.4977, 0.2025, 0.9267], ["O", 0.0377, 0.5911, 0.8943], ["P", 0.6358, 0.1084, 0.7534], ["O", 0.6737, 0.4196, 0.6052], ["O", 0.2285, 0.3836, 0.6011], ["N", 0.9815, 0.7587, 0.9183], ["O", 0.1862, 0.873, 0.9648], ["P", 0.5213, 0.4785, 0.7559], ["O", 0.5712, 0.8498, 0.685], ["P", 0.6134, 0.7118, 0.9443], ["O", 0.5906, 0.1777, 0.8258], ["P", 0.1095, 0.1623, 0.8153], ["O", 0.6592, 0.5089, 0.7417], ["O", 0.9251, 0.5628, 0.7388], ["N", 0.0194, 0.3408, 0.6382], ["O", 0.5966, 0.046, 0.9372], ["O", 0.0907, 0.5545, 0.671], ["O", 0.756, 0.7533, 0.9307], ["Al", 0.7557, 0.4277, 0.7482], ["O", 0.8524, 0.6596, 0.9642], ["Al", 0.9117, 0.8685, 0.788], ["O", 0.3251, 0.1558, 0.8815], ["O", 0.3096, 0.5119, 0.6438], ["Al", 0.1671, 0.4374, 0.6682], ["N", 0.6947, 0.8146, 0.6287], ["O", 0.1678, 0.1366, 0.844], ["O", 0.7928, 0.4149, 0.7827], ["P", 0.7875, 0.5447, 0.6196], ["O", 0.9321, 0.854, 0.6506], ["N", 0.9926, 0.9321, 0.9574], ["P", 0.3441, 0.5192, 0.6141], ["O", 0.7332, 0.6075, 0.6411], ["O", 0.8554, 0.7815, 0.8203], ["O", 0.9654, 0.4112, 0.8164], ["Al", 0.0925, 0.4668, 0.8928], ["P", 0.5208, 0.1434, 0.7167], ["O", 0.4619, 0.0817, 0.9717], ["O", 0.2507, 0.2622, 0.8], ["P", 0.0281, 0.6884, 0.7567], ["P", 0.3637, 0.45, 0.8968], ["O", 0.6504, 0.8384, 0.9651], ["O", 0.3718, 0.7779, 0.9668], ["O", 0.0876, 0.8098, 0.83], ["N", 0.1891, 0.1955, 0.7056], ["N", 0.4155, 0.1909, 0.7105], ["P", 0.0136, 0.7153, 0.8899], ["O", 0.7094, 0.7286, 0.6769], ["O", 0.4827, 0.524, 0.6059], ["N", 0.7824, 0.8819, 0.7157], ["O", 0.6867, 0.2913, 0.961], ["N", 0.3384, 0.9896, 0.8423], ["P", 0.9985, 0.1939, 0.6266], ["P", 0.9148, 0.4956, 0.8011], ["O", 0.4274, 0.2604, 0.8379], ["O", 0.0301, 0.2852, 0.689], ["N", 0.9, 0.6928, 0.8677], ["O", 0.5225, 0.6006, 0.7683], ["O", 0.5159, 0.5401, 0.8968], ["N", 0.2574, 0.149, 0.7548], ["P", 0.1601, 0.9852, 0.9525], ["P", 0.3454, 0.2209, 0.7809], ["O", 0.0167, 0.9553, 0.5998], ["O", 0.3621, 0.109, 0.7977], ["N", 0.0197, 0.226, 0.8206]]}, "structure_after_r2scan": {"lattice_angstrom": [[9.567, 5.524, 0.0], [-9.567, 5.524, 0.0], [0.0, 0.0, 49.516]], "sites_fractional": [["Ga", 0.0053, 0.4997, 0.5633], ["Ga", 0.1663, 0.8347, 0.5694], ["Ga", 0.0063, 0.9999, 0.5669], ["Ga", 0.1656, 0.3335, 0.565], ["Ga", 0.333, 0.6655, 0.5652], ["Ga", 0.3336, 0.1645, 0.5615], ["Ga", 0.4978, 0.5034, 0.5679], ["Ga", 0.6703, 0.8468, 0.5669], ["Ga", 0.5061, 0.9978, 0.5723], ["Ga", 0.6717, 0.3361, 0.568], ["Ga", 0.8389, 0.6688, 0.5644], ["Ga", 0.8288, 0.1538, 0.5714], ["N", 0.169, 0.6706, 0.5534], ["N", 0.3356, 0.998, 0.555], ["N", 0.1704, 0.1692, 0.5529], ["N", 0.3356, 0.5008, 0.552], ["N", 0.4971, 0.8343, 0.5538], ["N", 0.503, 0.3365, 0.5555], ["N", 0.6682, 0.6709, 0.5562], ["N", 0.8426, 0.0001, 0.5525], ["N", 0.6643, 0.1659, 0.5563], ["N", 0.8341, 0.4981, 0.5534], ["N", 0.0035, 0.8296, 0.5525], ["N", 0.9963, 0.3281, 0.5533], ["Ga", 0.1676, 0.6682, 0.5142], ["Ga", 0.3338, 0.9972, 0.5149], ["Ga", 0.1656, 0.1667, 0.5136], ["Ga", 0.3336, 0.5004, 0.5136], ["Ga", 0.4995, 0.8343, 0.5146], ["Ga", 0.5016, 0.3351, 0.5144], ["Ga", 0.6666, 0.6684, 0.515], ["Ga", 0.8351, 0.001, 0.5143], ["Ga", 0.6663, 0.1653, 0.516], ["Ga", 0.8333, 0.4992, 0.5139], ["Ga", 0.0015, 0.8335, 0.514], ["Ga", 0.9984, 0.3309, 0.5144], ["N", 0.0, 0.5, 0.5013], ["N", 0.1667, 0.8333, 0.5013], ["N", 0.0, 0.0, 0.5013], ["N", 0.1667, 0.3333, 0.5013], ["N", 0.3333, 0.6667, 0.5013], ["N", 0.3333, 0.1667, 0.5013], ["N", 0.5, 0.5, 0.5013], ["N", 0.6667, 0.8333, 0.5013], ["N", 0.5, 0.0, 0.5013], ["N", 0.6667, 0.3333, 0.5013], ["N", 0.8333, 0.6667, 0.5013], ["N", 0.8333, 0.1667, 0.5013], ["Ga", 0.0, 0.5, 0.4617], ["Ga", 0.1667, 0.8333, 0.4617], ["Ga", 0.0, 0.0, 0.4617], ["Ga", 0.1667, 0.3333, 0.4617], ["Ga", 0.3333, 0.6667, 0.4617], ["Ga", 0.3333, 0.1667, 0.4617], ["Ga", 0.5, 0.5, 0.4617], ["Ga", 0.6667, 0.8333, 0.4617], ["Ga", 0.5, 0.0, 0.4617], ["Ga", 0.6667, 0.3333, 0.4617], ["Ga", 0.8333, 0.6667, 0.4617], ["Ga", 0.8333, 0.1667, 0.4617], ["N", 0.1667, 0.6667, 0.4488], ["N", 0.3333, 1.0, 0.4488], ["N", 0.1667, 0.1667, 0.4488], ["N", 0.3333, 0.5, 0.4488], ["N", 0.5, 0.8333, 0.4488], ["N", 0.5, 0.3333, 0.4488], ["N", 0.6667, 0.6667, 0.4488], ["N", 0.8333, 1.0, 0.4488], ["N", 0.6667, 0.1667, 0.4488], ["N", 0.8333, 0.5, 0.4488], ["N", 0.0, 0.8333, 0.4488], ["N", 1.0, 0.3333, 0.4488], ["Ga", 0.1667, 0.6667, 0.4093], ["Ga", 0.3333, 1.0, 0.4093], ["Ga", 0.1667, 0.1667, 0.4093], ["Ga", 0.3333, 0.5, 0.4093], ["Ga", 0.5, 0.8333, 0.4093], ["Ga", 0.5, 0.3333, 0.4093], ["Ga", 0.6667, 0.6667, 0.4093], ["Ga", 0.8333, 1.0, 0.4093], ["Ga", 0.6667, 0.1667, 0.4093], ["Ga", 0.8333, 0.5, 0.4093], ["Ga", 0.0, 0.8333, 0.4093], ["Ga", 1.0, 0.3333, 0.4093], ["N", 0.0, 0.5, 0.3964], ["N", 0.1667, 0.8333, 0.3964], ["N", 0.0, 0.0, 0.3964], ["N", 0.1667, 0.3333, 0.3964], ["N", 0.3333, 0.6667, 0.3964], ["N", 0.3333, 0.1667, 0.3964], ["N", 0.5, 0.5, 0.3964], ["N", 0.6667, 0.8333, 0.3964], ["N", 0.5, 0.0, 0.3964], ["N", 0.6667, 0.3333, 0.3964], ["N", 0.8333, 0.6667, 0.3964], ["N", 0.8333, 0.1667, 0.3964], ["Ga", 0.0, 0.5, 0.3568], ["Ga", 0.1667, 0.8333, 0.3568], ["Ga", 0.0, 0.0, 0.3568], ["Ga", 0.1667, 0.3333, 0.3568], ["Ga", 0.3333, 0.6667, 0.3568], ["Ga", 0.3333, 0.1667, 0.3568], ["Ga", 0.5, 0.5, 0.3568], ["Ga", 0.6667, 0.8333, 0.3568], ["Ga", 0.5, 0.0, 0.3568], ["Ga", 0.6667, 0.3333, 0.3568], ["Ga", 0.8333, 0.6667, 0.3568], ["Ga", 0.8333, 0.1667, 0.3568], ["N", 0.1667, 0.6667, 0.3439], ["N", 0.3333, 1.0, 0.3439], ["N", 0.1667, 0.1667, 0.3439], ["N", 0.3333, 0.5, 0.3439], ["N", 0.5, 0.8333, 0.3439], ["N", 0.5, 0.3333, 0.3439], ["N", 0.6667, 0.6667, 0.3439], ["N", 0.8333, 1.0, 0.3439], ["N", 0.6667, 0.1667, 0.3439], ["N", 0.8333, 0.5, 0.3439], ["N", 0.0, 0.8333, 0.3439], ["N", 1.0, 0.3333, 0.3439], ["H", 0.3333, 1.0, 0.3233], ["H", 0.1667, 0.1667, 0.3233], ["H", 0.3333, 0.5, 0.3233], ["H", 0.5, 0.8333, 0.3233], ["H", 0.6667, 0.6667, 0.3233], ["H", 0.6667, 0.1667, 0.3233], ["H", 0.8333, 0.5, 0.3233], ["H", 0.0, 0.8333, 0.3233], ["H", 1.0, 0.3333, 0.3233], ["Ga", 0.9989, 0.4968, 0.0008], ["Ga", 0.1632, 0.8314, 0.0013], ["Ga", 0.9925, 0.9913, 0.9978], ["Ga", 0.1641, 0.3345, 0.0001], ["Ga", 0.3411, 0.6868, 0.9997], ["Ga", 0.3281, 0.157, 0.9984], ["Ga", 0.5012, 0.5098, 0.9981], ["Ga", 0.6647, 0.8338, 0.0013], ["Ga", 0.4825, 0.9889, 0.0009], ["Ga", 0.6655, 0.3275, 0.9987], ["Ga", 0.8312, 0.6631, 0.0014], ["Ga", 0.8355, 0.1692, 0.0004], ["N", 0.1645, 0.6657, 0.0125], ["N", 0.3226, 0.9949, 0.0154], ["N", 0.1608, 0.1643, 0.012], ["N", 0.3337, 0.508, 0.0107], ["N", 0.5066, 0.8374, 0.0164], ["N", 0.4966, 0.3357, 0.0094], ["N", 0.6665, 0.6668, 0.0131], ["N", 0.8346, 0.0005, 0.0118], ["N", 0.6637, 0.1607, 0.0124], ["N", 0.8301, 0.4952, 0.0125], ["N", 0.9956, 0.8304, 0.0134], ["N", 0.9996, 0.3333, 0.0147], ["Ga", 0.1667, 0.6667, 0.0523], ["Ga", 0.3323, 0.9998, 0.0535], ["Ga", 0.1653, 0.1659, 0.0516], ["Ga", 0.3335, 0.5016, 0.0514], ["Ga", 0.501, 0.8341, 0.054], ["Ga", 0.4992, 0.3336, 0.051], ["Ga", 0.6662, 0.6666, 0.0525], ["Ga", 0.8342, 0.0004, 0.052], ["Ga", 0.6663, 0.1653, 0.0519], ["Ga", 0.8327, 0.4988, 0.0523], ["Ga", 0.9999, 0.8338, 0.0526], ["Ga", 0.0, 0.3331, 0.0531], ["N", 0.0, 0.5, 0.0654], ["N", 0.1667, 0.8333, 0.0654], ["N", 0.0, 0.0, 0.0654], ["N", 0.1667, 0.3333, 0.0654], ["N", 0.3333, 0.6667, 0.0654], ["N", 0.3333, 0.1667, 0.0654], ["N", 0.5, 0.5, 0.0654], ["N", 0.6667, 0.8333, 0.0654], ["N", 0.5, 0.0, 0.0654], ["N", 0.6667, 0.3333, 0.0654], ["N", 0.8333, 0.6667, 0.0654], ["N", 0.8333, 0.1667, 0.0654], ["Ga", 0.0, 0.5, 0.1049], ["Ga", 0.1667, 0.8333, 0.1049], ["Ga", 0.0, 0.0, 0.1049], ["Ga", 0.1667, 0.3333, 0.1049], ["Ga", 0.3333, 0.6667, 0.1049], ["Ga", 0.3333, 0.1667, 0.1049], ["Ga", 0.5, 0.5, 0.1049], ["Ga", 0.6667, 0.8333, 0.1049], ["Ga", 0.5, 0.0, 0.1049], ["Ga", 0.6667, 0.3333, 0.1049], ["Ga", 0.8333, 0.6667, 0.1049], ["Ga", 0.8333, 0.1667, 0.1049], ["N", 0.1667, 0.6667, 0.1178], ["N", 0.3333, 1.0, 0.1178], ["N", 0.1667, 0.1667, 0.1178], ["N", 0.3333, 0.5, 0.1178], ["N", 0.5, 0.8333, 0.1178], ["N", 0.5, 0.3333, 0.1178], ["N", 0.6667, 0.6667, 0.1178], ["N", 0.8333, 1.0, 0.1178], ["N", 0.6667, 0.1667, 0.1178], ["N", 0.8333, 0.5, 0.1178], ["N", 0.0, 0.8333, 0.1178], ["N", 1.0, 0.3333, 0.1178], ["Ga", 0.1667, 0.6667, 0.1574], ["Ga", 0.3333, 1.0, 0.1574], ["Ga", 0.1667, 0.1667, 0.1574], ["Ga", 0.3333, 0.5, 0.1574], ["Ga", 0.5, 0.8333, 0.1574], ["Ga", 0.5, 0.3333, 0.1574], ["Ga", 0.6667, 0.6667, 0.1574], ["Ga", 0.8333, 1.0, 0.1574], ["Ga", 0.6667, 0.1667, 0.1574], ["Ga", 0.8333, 0.5, 0.1574], ["Ga", 0.0, 0.8333, 0.1574], ["Ga", 1.0, 0.3333, 0.1574], ["N", 0.0, 0.5, 0.1703], ["N", 0.1667, 0.8333, 0.1703], ["N", 0.0, 0.0, 0.1703], ["N", 0.1667, 0.3333, 0.1703], ["N", 0.3333, 0.6667, 0.1703], ["N", 0.3333, 0.1667, 0.1703], ["N", 0.5, 0.5, 0.1703], ["N", 0.6667, 0.8333, 0.1703], ["N", 0.5, 0.0, 0.1703], ["N", 0.6667, 0.3333, 0.1703], ["N", 0.8333, 0.6667, 0.1703], ["N", 0.8333, 0.1667, 0.1703], ["Ga", 0.0, 0.5, 0.2098], ["Ga", 0.1667, 0.8333, 0.2098], ["Ga", 0.0, 0.0, 0.2098], ["Ga", 0.1667, 0.3333, 0.2098], ["Ga", 0.3333, 0.6667, 0.2098], ["Ga", 0.3333, 0.1667, 0.2098], ["Ga", 0.5, 0.5, 0.2098], ["Ga", 0.6667, 0.8333, 0.2098], ["Ga", 0.5, 0.0, 0.2098], ["Ga", 0.6667, 0.3333, 0.2098], ["Ga", 0.8333, 0.6667, 0.2098], ["Ga", 0.8333, 0.1667, 0.2098], ["N", 0.1667, 0.6667, 0.2227], ["N", 0.3333, 1.0, 0.2227], ["N", 0.1667, 0.1667, 0.2227], ["N", 0.3333, 0.5, 0.2227], ["N", 0.5, 0.8333, 0.2227], ["N", 0.5, 0.3333, 0.2227], ["N", 0.6667, 0.6667, 0.2227], ["N", 0.8333, 1.0, 0.2227], ["N", 0.6667, 0.1667, 0.2227], ["N", 0.8333, 0.5, 0.2227], ["N", 0.0, 0.8333, 0.2227], ["N", 1.0, 0.3333, 0.2227], ["H", 0.3333, 1.0, 0.2433], ["H", 0.1667, 0.1667, 0.2433], ["H", 0.3333, 0.5, 0.2433], ["H", 0.5, 0.8333, 0.2433], ["H", 0.6667, 0.6667, 0.2433], ["H", 0.6667, 0.1667, 0.2433], ["H", 0.8333, 0.5, 0.2433], ["H", 0.0, 0.8333, 0.2433], ["H", 1.0, 0.3333, 0.2433], ["O", 0.6726, 0.9783, 0.745], ["Al", 0.32, 0.172, 0.9198], ["O", 0.2053, 0.8036, 0.6057], ["O", 0.8465, 0.9416, 0.7714], ["O", 0.9987, 0.4694, 0.9638], ["O", 0.9364, 0.7464, 0.7714], ["O", 0.2743, 0.4783, 0.6954], ["P", 0.5607, 0.1722, 0.9495], ["O", 0.3471, 0.644, 0.6022], ["O", 0.1851, 0.997, 0.9219], ["O", 0.9835, 0.1632, 0.5962], ["O", 0.1266, 0.8264, 0.8786], ["O", 0.0637, 0.375, 0.8635], ["N", 0.6461, 0.2033, 0.7369], ["O", 0.4799, 0.4531, 0.6782], ["N", 0.6823, 0.9714, 0.5955], ["P", 0.0389, 0.1841, 0.7097], ["P", 0.4105, 0.1152, 0.8278], ["O", 0.4992, 0.751, 0.9256], ["Al", 0.5029, 0.9184, 0.6701], ["O", 0.245, 0.989, 0.6397], ["P", 0.7032, 0.9497, 0.6263], ["P", 0.6504, 0.7655, 0.7033], ["O", 0.043, 0.5064, 0.6006], ["O", 0.2985, 0.3204, 0.921], ["N", 0.9262, 0.1173, 0.7313], ["O", 0.8173, 0.2775, 0.6035], ["Al", 0.0872, 0.9815, 0.6321], ["O", 0.8342, 0.5391, 0.8216], ["P", 0.0039, 0.3406, 0.9528], ["N", 0.4508, 0.3789, 0.7794], ["O", 0.4404, 0.0164, 0.6078], ["O", 0.4548, 0.9801, 0.7419], ["O", 0.8024, 0.2316, 0.8563], ["P", 0.8959, 0.6857, 0.8376], ["P", 0.7719, 0.7541, 0.6501], ["O", 0.8755, 0.6553, 0.6019], ["O", 0.6147, 0.0744, 0.786], ["P", 0.9394, 0.2884, 0.844], ["O", 0.5215, 0.0465, 0.693], ["O", 0.8583, 0.0551, 0.6381], ["N", 0.5209, 0.625, 0.7177], ["P", 0.408, 0.4742, 0.7011], ["O", 0.3597, 0.401, 0.8728], ["O", 0.0448, 0.01, 0.811], ["O", 0.1411, 0.3497, 0.9632], ["P", 0.8723, 0.7586, 0.9416], ["N", 0.8825, 0.4817, 0.6384], ["O", 0.0219, 0.5872, 0.7863], ["P", 0.8104, 0.9697, 0.7434], ["O", 0.3538, 0.848, 0.6486], ["O", 0.2301, 0.1159, 0.9637], ["O", 0.2617, 0.5135, 0.9026], ["N", 0.38, 0.3731, 0.7281], ["P", 0.2872, 0.1956, 0.7275], ["O", 0.2548, 0.7366, 0.8491], ["Al", 0.5284, 0.8822, 0.9489], ["O", 0.6259, 0.9959, 0.6452], ["O", 0.5118, 0.5649, 0.9604], ["P", 0.3134, 0.9142, 0.6251], ["O", 0.1438, 0.754, 0.7467], ["P", 0.9412, 0.3891, 0.6187], ["P", 0.315, 0.2491, 0.8622], ["P", 0.1985, 0.8312, 0.8497], ["O", 0.1056, 0.1506, 0.64], ["O", 0.8799, 0.2023, 0.9635], ["O", 0.0012, 0.3432, 0.9222], ["P", 0.9651, 0.5689, 0.6665], ["O", 0.4886, 0.208, 0.9274], ["O", 0.0244, 0.579, 0.8944], ["P", 0.6046, 0.0641, 0.757], ["O", 0.6694, 0.4097, 0.6055], ["O", 0.2203, 0.3754, 0.6007], ["N", 0.9533, 0.7375, 0.9186], ["O", 0.1674, 0.8596, 0.9642], ["P", 0.5032, 0.4517, 0.7515], ["O", 0.5716, 0.8254, 0.6882], ["P", 0.571, 0.6744, 0.9377], ["O", 0.5542, 0.149, 0.8299], ["P", 0.086, 0.154, 0.8217], ["O", 0.6355, 0.4548, 0.7423], ["O", 0.9015, 0.5407, 0.7419], ["N", 0.0138, 0.3252, 0.638], ["O", 0.5955, 0.0597, 0.9403], ["O", 0.0824, 0.54, 0.6717], ["O", 0.7285, 0.7371, 0.9284], ["Al", 0.7435, 0.3878, 0.7503], ["O", 0.82, 0.6489, 0.9642], ["Al", 0.9158, 0.8628, 0.7926], ["O", 0.3245, 0.1656, 0.8846], ["O", 0.3033, 0.5003, 0.6436], ["Al", 0.1575, 0.4245, 0.6668], ["N", 0.6851, 0.7989, 0.6326], ["O", 0.1624, 0.1775, 0.8512], ["O", 0.7839, 0.3718, 0.7845], ["P", 0.7821, 0.5338, 0.62], ["O", 0.9317, 0.8429, 0.6495], ["N", 0.9713, 0.9177, 0.9563], ["P", 0.3382, 0.5099, 0.6136], ["O", 0.7301, 0.5939, 0.643], ["O", 0.8311, 0.7576, 0.8218], ["O", 0.9681, 0.413, 0.821], ["Al", 0.0812, 0.4576, 0.8945], ["P", 0.4955, 0.1015, 0.7194], ["O", 0.4574, 0.1048, 0.9732], ["O", 0.2166, 0.2568, 0.8034], ["P", 0.0075, 0.6683, 0.759], ["P", 0.3541, 0.4501, 0.9035], ["O", 0.6436, 0.8317, 0.9642], ["O", 0.3917, 0.8267, 0.972], ["O", 0.0564, 0.766, 0.8302], ["N", 0.1677, 0.1666, 0.7057], ["N", 0.3879, 0.1483, 0.7153], ["P", 0.9866, 0.6944, 0.8905], ["O", 0.7245, 0.7213, 0.6805], ["O", 0.4757, 0.5125, 0.6059], ["N", 0.7722, 0.8471, 0.723], ["O", 0.6837, 0.3065, 0.961], ["N", 0.2834, 0.9885, 0.8414], ["P", 0.9976, 0.1785, 0.6267], ["P", 0.8993, 0.472, 0.803], ["O", 0.4131, 0.2645, 0.8393], ["O", 0.0239, 0.2756, 0.689], ["N", 0.8678, 0.658, 0.8683], ["O", 0.5268, 0.6052, 0.7504], ["O", 0.5073, 0.553, 0.9112], ["N", 0.2303, 0.1501, 0.7574], ["P", 0.137, 0.9669, 0.9511], ["P", 0.315, 0.2296, 0.7832], ["O", 0.0717, 0.9673, 0.5981], ["O", 0.3543, 0.1276, 0.798], ["N", 0.9708, 0.1898, 0.8249]]}, "definitions": "The barrier for holes is the channel's valence edge less the insulator's, and that for electrons is the insulator's conduction edge less the channel's. By our own rule, the glass's valence edge passes over one filled level for every 20 anions, which in oxides usually puts it 0.2 to 0.7 eV under the highest, and with nitrogen can put it further. Its conduction edge passes over up to as many empty levels that are spread over fewer than ten atoms.", "run_times": ["r²SCAN and HSE06 on the channel's crystal (4 atoms): 11 s on 16 vCPUs (Intel Xeon).", "melt, quench and vibrations of the glass with PET-MAD, 6 runs (108 atoms): 1,962 to 2,296 s each on 4 vCPUs (AMD EPYC).", "r²SCAN relaxation of the glass in the DFT code, 6 runs (108 atoms): 320 to 1,311 s each on 16 vCPUs (AMD EPYC, Intel Xeon).", "levels of the glass in the DFT code, once with HSE06 and twice with dielectric-dependent PBE0, 6 runs (108 atoms): 285 to 756 s each on 16 vCPUs (Intel Xeon).", "melt and quench of the insulator on the channel with PET-MAD, 10 runs (300 atoms): 749 to 3,875 s each on 16 vCPUs (AMD EPYC, Intel Xeon).", "r²SCAN relaxation of the stack in the DFT code, 10 runs (390 atoms): 839 to 1,822 s each on 16 vCPUs (Intel Xeon)."]}